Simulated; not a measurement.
{"property": "core-level binding energies and their shifts (XPS)", "surface": "hydroxylated wurtzite ZnO(0001), with 5.6 bridging OH per nm²", "species": "What this step leaves on the surface.", "step": "First ligand exchange, on hydroxylated wurtzite ZnO(0001), with 5.6 bridging OH per nm²: Ti(OiPr)₄ binds at O–H and loses OiPr as iPrOH", "equation": "O–H* + Ti(OiPr)₄ → O–Ti(OiPr)₃* + iPrOH", "notation": "A star marks what is bound to the surface. OiPr is isopropoxo.", "molecules": ["Ti(OiPr)₄, tetraisopropoxotitanium (TTIP)", "iPrOH, isopropanol"], "structure_from": "r²SCAN+rVV10 in our DFT code relaxed it, after a search with a learned potential. Nothing here shows that the step occurs, and the product may have lower forms.", "series": ["Core levels after a step on several surfaces: Ti(OiPr)₄ binds at X–H and loses OiPr as iPrOH, changing the surface", "Core levels after a step on hydroxylated wurtzite ZnO(0001), with 5.6 bridging OH per nm²: TiL₄ binds at O–H and loses L as HL, changing the ligand L"], "slab": "The slab was cut from the bulk crystal, with 4 bilayers, of which the lowest 2 are held. It has one OH for every two top Zn, at places that were sought with the learned potential PET-MAD and ranked in r²SCAN+rVV10. Its back has H on half of the O, which fills its bands. Here its cell has 57 O, 48 Zn, 32 H, Ti and 9 C in all, on 1.08 nm², which makes 0.92 of the added species per nm². The slab is undoped, so the field of the crystal's spontaneous polarisation isn't screened by carriers.", "definition": "A binding energy is the energy that takes one electron out of that atom's core shell, with the other electrons relaxed and the nuclei held, as in the main line of an X-ray photoelectron spectrum (XPS). It counts from the clean face's vacuum level, with the substrate's own lines held where they are on the clean face, as spectra are aligned in practice. A measured spectrum counts from the sample's Fermi level, and so lies several eV lower, so it's the distances between the lines here, the substrate's included, that compare with one. A shift is this line less the other, so that a positive one is a higher binding energy. Its initial-state part is the change in the depth of the shell's Kohn–Sham level without a hole, and its final-state part is the rest, which is negative where the hole is better screened. Satellites, multiplets and vibrations are left out.", "method": "Plane-wave PAW DFT in VASP 6.6.1, in r²SCAN, HSE06 and PBEsol, all on that one structure, with a cutoff of 450 eV, real-space projectors, Gaussian smearing of 0.05 eV, the Γ point, and the Coulomb kernel cut off across the vacuum. The PAW files are O, Zn, H, Ti_sv and C. Each energy is the difference of two self-consistent total energies, with and without the hole (ΔSCF). The hole is spherical and has no spin, and the rest of the core is frozen. The runs have no spin. The electron leaves the slab. Our own classical correction turns the thin slab, with a hole in every cell, into a thick solid with one hole. It treats the hole as a charge in a layered dielectric (after Komsa and Pasquarello, Phys. Rev. Lett. 110, 095505, 2013), whose permittivity is the slab's own answer to a field in r²SCAN. With a hole the bands' fillings are held, with few or no empty bands, so VASP's warnings of too few bands and of their order are expected. The energy is minimised until a step gains under 3 meV, or for at most 16 steps (twice, if those still gain over 30), in PBEsol from the ground state's orbitals, and then in each other functional from the last one's. That aims at the state which grows out of the ground state, though where the hole pulls an empty level down, electrons can drift into it. Charges are Bader's, from critic2, and count the hole's own. They're only a rough guide to a shift, since a hole makes its atom's basin swell, and the border between two atoms of one element moves easily. So a species' gain of Bader electrons overstates what the hole draws from the slab, most of all where its atom is bonded to the surface. A bond here is a distance within about 0.4 Å of the sum of two covalent radii.", "scale": "The calculation gives only differences, so each functional is made to match one measured line of each element, which no shift depends on: Ti 2p3/2 at 453.8 eV from the Fermi level in titanium (as given by the X-Ray Data Booklet), with HSE06 made to match r²SCAN on TiCl4 gas instead; O 1s at 539.9 eV in H2O gas (as given by Ozaki et al., 2016); C 1s at 290.84 eV in CH4 gas (as given by Wang and Chong, 2025); Zn 2p3/2 at 1021.8 eV from the Fermi level in zinc (as given by the X-Ray Data Booklet), with HSE06 made to match r²SCAN on ZnMe2 gas instead. ", "known_errors": "Our lab check was on OH, water and small molecules on oxides, half of them on TiO₂. r²SCAN missed 14 measured shifts between two lines of one element in one sample by 0.30 eV on average, or 11% of their mean size (HSE06 by 0.31 eV and PBEsol by 0.29 eV), and by 1.1 at most, and had the right sign in 14 of the 14 of 0.2 eV or more. It missed 4 distances between lines of unlike elements by 0.34 eV on average, or 0.16% (HSE06 by 0.26 eV and PBEsol by 0.53 eV), and by 0.5 at most. That met our own marks. It had no case like this one, with such a species on this sort of substrate, so these values' errors may be larger. A transition metal's own line in a compound is less sure: r²SCAN missed 6 measured shifts of Ti, Cr, Fe and Co between gases by 0.45 eV on average, or 18% (HSE06 by 0.30 eV). The scale of Ti and Zn is set in a metallic crystal, and carries over to other materials less well. On such scales r²SCAN's binding energies of gases were off from measurements by -0.1 to +0.1 eV for Sn, -1.2 to -0.3 eV for Ti, -1.1 to -0.3 eV for Cr, +0.3 to +0.4 eV for Fe and +0.2 to +0.9 eV for Co (at most 0.3%), and no other element was tested. A distance between such a line and another element's has that error too, and shifts between like compounds should be surer. On the molecules by which we chose the PAW files, r²SCAN's shifts differed on average from those of all-electron PySCF, whose whole core relaxes, by 0.09 eV for Ti (3%; 3 molecules; 0.10 eV in the final-state part alone), 0.03 eV for O (2%; 8 molecules; 0.05 eV in the final-state part alone), 0.05 eV for C (1%; 10 molecules; 0.03 eV in the final-state part alone) and 0.14 eV for Zn (6%; 3 molecules; 0.29 eV in the final-state part alone). In tests on a few insulators and semiconductors, a line moved by 0.03 eV on average and 0.16 at most with the holes twice as far apart, at the same coverage (21 holes, in PBEsol); by 0.03 eV on average and 0.10 at most with a thicker slab (9 holes, in PBEsol); by 0.01 eV on average and 0.08 at most with a finer k-mesh (15 holes, in PBEsol); by 0.03 eV on average and 0.13 at most with a cutoff of 600 eV and exact projectors (9 holes, in r²SCAN). Between our thin slabs of one compound, the distance of the substrate's own lines from each other varies by up to about 0.4 eV (0.7 in SrTiO₃). No shift of a surface species from a free molecule was checked against measurements, and such a one also has the error of the face's vacuum level. The lines are for this coverage, and include the field of the species in the other cells. In three PBEsol tests outside metals, a quarter of the coverage moved a line by 0.14 to 0.37 eV, or 14 to 27% of the species' change to the vacuum level. A line also depends on its structure: bonds 0.02 Å shorter moved one molecule's Hf 4f by 0.22 eV.", "substrate": {"about": "Its own lines are of a hole on one atom near the clean slab's middle, which is only 5 Å under its outermost atoms, moved by their initial-state shifts to the mean of that element's atoms there.", "doubt": "This polar slab has a field of its own, which tilted the inner levels by about 0.14 eV a bilayer in a PBEsol test of one ending. That lowers the top's lines against the substrate's own by roughly 0.2 eV, which isn't taken out, and can be most of a shift.", "binding_energy_eV": {"Zn 2p3/2": {"r²SCAN": 1024.07, "HSE06": 1024.06, "PBEsol": 1024.09}, "O 1s": {"r²SCAN": 533.28, "HSE06": 533.11, "PBEsol": 533.52}}, "standard_deviation_of_those_atoms'_levels_in_r²SCAN_eV": {"Zn": 0.13, "O": 0.07}, "electronic_permittivity_in_the_slab's_middle_in_r²SCAN": 4.5, "change_of_the_vacuum_level_from_the_clean_face's_in_r²SCAN_eV": 1.53}, "lines": [{"line": "Ti 2p3/2", "atom": "Ti1", "which_is": "Ti in C9H21O3Ti, bonded to 3 O, and to 2 O of the surface", "atoms_like_it_with_itself": 1, "bond_lengths_ang": {"O": [1.88, 1.88, 2.04], "surface O": [1.72, 2.12]}, "height_over_the_clean_face's_outermost_heavy_atom_ang": 1.6, "binding_energy_eV": {"r²SCAN": 459.55, "HSE06": 459.7, "PBEsol": 459.23}, "shifts": [{"from": "free Ti(OiPr)4's Ti bonded to 4 O", "eV": {"r²SCAN": -2.75, "HSE06": -2.77, "PBEsol": -2.74}, "initial-state_part_in_r²SCAN_eV": -1.69, "final-state_part_in_r²SCAN_eV": -1.06}], "in_r²SCAN": {"bader_charge_without_and_with_the_hole_e": [2.23, 2.02], "species'_gain_of_bader_electrons_with_the_hole": 0.54, "correction_for_the_hole's_images_already_included_eV": 3.41}}, {"line": "O 1s", "atom": "O2", "which_is": "O in C9H21O3Ti, bonded to C and Ti, and to Zn of the surface", "atoms_like_it_with_itself": 1, "bond_lengths_ang": {"C": [1.43], "Ti": [2.04], "surface Zn": [1.98]}, "height_over_the_clean_face's_outermost_heavy_atom_ang": 0.7, "binding_energy_eV": {"r²SCAN": 534.11, "HSE06": 534.09, "PBEsol": 534.2}, "shifts": [{"from": "the substrate's own line", "eV": {"r²SCAN": 0.83, "HSE06": 0.98, "PBEsol": 0.68}, "initial-state_part_in_r²SCAN_eV": 0.09, "final-state_part_in_r²SCAN_eV": 0.74}, {"from": "free Ti(OiPr)4's O bonded to C and Ti", "eV": {"r²SCAN": -2.22, "HSE06": -2.24, "PBEsol": -2.23}, "initial-state_part_in_r²SCAN_eV": -1.29, "final-state_part_in_r²SCAN_eV": -0.93}], "in_r²SCAN": {"bader_charge_without_and_with_the_hole_e": [-1.21, -0.73], "species'_gain_of_bader_electrons_with_the_hole": 0.22, "correction_for_the_hole's_images_already_included_eV": 3.33}}, {"line": "C 1s", "atom": "C3", "which_is": "C in C9H21O3Ti, bonded to H, O and 2 C", "atoms_like_it_with_itself": 2, "bond_lengths_ang": {"H": [1.1], "O": [1.41], "C": [1.52, 1.52]}, "height_over_the_clean_face's_outermost_heavy_atom_ang": 3.5, "binding_energy_eV": {"r²SCAN": 289.04, "HSE06": 289.07, "PBEsol": 289.08}, "shifts": [{"from": "free Ti(OiPr)4's C bonded to H, O and 2 C", "eV": {"r²SCAN": -2.71, "HSE06": -2.76, "PBEsol": -2.71}, "initial-state_part_in_r²SCAN_eV": -1.82, "final-state_part_in_r²SCAN_eV": -0.89}], "in_r²SCAN": {"bader_charge_without_and_with_the_hole_e": [0.6, -0.51], "species'_gain_of_bader_electrons_with_the_hole": 0.16, "range_of_the_like_atoms'_initial-state_shifts_from_this_one_eV": [0.0, 0.24], "correction_for_the_hole's_images_already_included_eV": 3.68}}, {"line": "C 1s", "atom": "C4", "which_is": "C in C9H21O3Ti, bonded to H, O and 2 C", "atoms_like_it_with_itself": 1, "bond_lengths_ang": {"H": [1.11], "O": [1.43], "C": [1.52, 1.52]}, "height_over_the_clean_face's_outermost_heavy_atom_ang": 1.4, "binding_energy_eV": {"r²SCAN": 289.43, "HSE06": 289.51, "PBEsol": 289.39}, "shifts": [{"from": "free Ti(OiPr)4's C bonded to H, O and 2 C", "eV": {"r²SCAN": -2.32, "HSE06": -2.32, "PBEsol": -2.39}, "initial-state_part_in_r²SCAN_eV": -1.13, "final-state_part_in_r²SCAN_eV": -1.19}], "in_r²SCAN": {"bader_charge_without_and_with_the_hole_e": [0.57, -0.54], "species'_gain_of_bader_electrons_with_the_hole": 0.16, "correction_for_the_hole's_images_already_included_eV": 3.37}}, {"line": "O 1s", "atom": "O5", "which_is": "O in C9H21O3Ti, bonded to C and Ti", "atoms_like_it_with_itself": 2, "bond_lengths_ang": {"C": [1.41], "Ti": [1.88]}, "height_over_the_clean_face's_outermost_heavy_atom_ang": 2.8, "binding_energy_eV": {"r²SCAN": 533.32, "HSE06": 533.29, "PBEsol": 533.45}, "shifts": [{"from": "the substrate's own line", "eV": {"r²SCAN": 0.04, "HSE06": 0.18, "PBEsol": -0.08}, "initial-state_part_in_r²SCAN_eV": -0.79, "final-state_part_in_r²SCAN_eV": 0.83}, {"from": "free Ti(OiPr)4's O bonded to C and Ti", "eV": {"r²SCAN": -3.01, "HSE06": -3.04, "PBEsol": -2.98}, "initial-state_part_in_r²SCAN_eV": -2.17, "final-state_part_in_r²SCAN_eV": -0.84}], "in_r²SCAN": {"bader_charge_without_and_with_the_hole_e": [-1.18, -0.71], "species'_gain_of_bader_electrons_with_the_hole": 0.22, "range_of_the_like_atoms'_initial-state_shifts_from_this_one_eV": [0.0, 0.06], "correction_for_the_hole's_images_already_included_eV": 3.56}}, {"line": "C 1s", "atom": "C6", "which_is": "C in C9H21O3Ti, bonded to 3 H and C", "atoms_like_it_with_itself": 6, "bond_lengths_ang": {"H": [1.09, 1.09, 1.09], "C": [1.52]}, "height_over_the_clean_face's_outermost_heavy_atom_ang": 3.3, "binding_energy_eV": {"r²SCAN": 287.8, "HSE06": 287.81, "PBEsol": 287.81}, "shifts": [{"from": "free Ti(OiPr)4's C bonded to 3 H and C", "eV": {"r²SCAN": -2.35, "HSE06": -2.36, "PBEsol": -2.35}, "initial-state_part_in_r²SCAN_eV": -1.42, "final-state_part_in_r²SCAN_eV": -0.93}], "in_r²SCAN": {"bader_charge_without_and_with_the_hole_e": [-0.02, -1.11], "species'_gain_of_bader_electrons_with_the_hole": 0.13, "range_of_the_like_atoms'_initial-state_shifts_from_this_one_eV": [-0.38, 0.27], "correction_for_the_hole's_images_already_included_eV": 3.64}}, {"line": "O 1s", "atom": "O7", "which_is": "surface O bonded to H and Zn, and to Ti of the species", "atoms_like_it_with_itself": 1, "bond_lengths_ang": {"H": [0.96], "Zn": [1.94], "species Ti": [2.12]}, "height_over_the_clean_face's_outermost_heavy_atom_ang": 0.7, "binding_energy_eV": {"r²SCAN": 533.98, "HSE06": 533.95, "PBEsol": 534.0}, "shifts": [{"from": "the substrate's own line", "eV": {"r²SCAN": 0.7, "HSE06": 0.84, "PBEsol": 0.48}, "initial-state_part_in_r²SCAN_eV": -0.36, "final-state_part_in_r²SCAN_eV": 1.06}], "in_r²SCAN": {"bader_charge_without_and_with_the_hole_e": [-1.3, -0.81], "correction_for_the_hole's_images_already_included_eV": 3.3}}, {"line": "Zn 2p3/2", "atom": "Zn8", "which_is": "surface Zn bonded to 3 O, and to O of the species", "atoms_like_it_with_itself": 1, "bond_lengths_ang": {"O": [1.95, 2.01, 2.01], "species O": [1.98]}, "height_over_the_clean_face's_outermost_heavy_atom_ang": -1.2, "binding_energy_eV": {"r²SCAN": 1024.3, "HSE06": 1024.37, "PBEsol": 1024.25}, "shifts": [{"from": "the substrate's own line", "eV": {"r²SCAN": 0.23, "HSE06": 0.31, "PBEsol": 0.16}, "initial-state_part_in_r²SCAN_eV": 0.11, "final-state_part_in_r²SCAN_eV": 0.12}], "in_r²SCAN": {"bader_charge_without_and_with_the_hole_e": [1.3, 1.88], "correction_for_the_hole's_images_already_included_eV": 3.13}}, {"line": "O 1s", "atom": "O9", "which_is": "surface O bonded to Zn, and to Ti of the species", "atoms_like_it_with_itself": 1, "bond_lengths_ang": {"Zn": [1.92], "species Ti": [1.72]}, "height_over_the_clean_face's_outermost_heavy_atom_ang": 0.6, "binding_energy_eV": {"r²SCAN": 532.65, "HSE06": 532.58, "PBEsol": 532.79}, "shifts": [{"from": "the substrate's own line", "eV": {"r²SCAN": -0.62, "HSE06": -0.53, "PBEsol": -0.73}, "initial-state_part_in_r²SCAN_eV": -0.72, "final-state_part_in_r²SCAN_eV": 0.1}], "in_r²SCAN": {"bader_charge_without_and_with_the_hole_e": [-1.11, -0.69], "correction_for_the_hole's_images_already_included_eV": 3.36}}, {"line": "Zn 2p3/2", "atom": "Zn10", "which_is": "surface Zn bonded to 4 O", "atoms_like_it_with_itself": 2, "bond_lengths_ang": {"O": [1.96, 1.99, 2.0, 2.1]}, "height_over_the_clean_face's_outermost_heavy_atom_ang": -1.3, "binding_energy_eV": {"r²SCAN": 1024.64, "HSE06": 1024.72, "PBEsol": 1024.56}, "shifts": [{"from": "the substrate's own line", "eV": {"r²SCAN": 0.57, "HSE06": 0.66, "PBEsol": 0.47}, "initial-state_part_in_r²SCAN_eV": 0.41, "final-state_part_in_r²SCAN_eV": 0.16}], "in_r²SCAN": {"bader_charge_without_and_with_the_hole_e": [1.29, 1.86], "correction_for_the_hole's_images_already_included_eV": 3.11}}], "agreement_of_the_functionals": {"shifts_whose_sign_they_agree_on": 11, "shifts_whose_sign_they_disagree_on": 0, "other_shifts_within_0.1_eV_of_zero_in_one_or_more": 1, "their_mean_span": "0.14 eV, or 9% of the shifts' mean size"}, "clean_face's_top_atoms'_binding_energies_in_r²SCAN_eV": ["O bonded to H and 3 Zn, 0.0 Å deep: 534.63", "Zn bonded to 5 O, 1.1 Å deep: 1024.53", "Zn bonded to 4 O, 1.4 Å deep: 1024.38", "O bonded to 4 Zn, 1.7 Å deep: 533.29", "O bonded to 4 Zn, 2.1 Å deep: 533.06"], "structure": {"about": "In Å, with z along the outward normal. The atoms with lines are numbered, and the rest of the species and the slab's nearest atoms follow.", "cell_ang": [[11.174, 0.0, 0.0], [-5.587, 9.677, 0.0], [0.0, 0.0, 27.0]], "atoms": ["Ti1 0.00 0.00 0.00", "O2 1.71 -0.67 -0.88", "C3 -2.15 0.43 1.90", "C4 2.56 -1.59 -0.19", "O5 -1.37 -0.50 1.18", "C6 -3.62 0.11 1.67", "O7 -0.74 -1.74 -0.96", "Zn8 1.93 -0.36 -2.82", "O9 -0.57 1.26 -1.02", "Zn10 1.86 3.06 -2.89", "C 1.46 2.96 2.55", "C 1.35 2.36 1.16", "C 2.65 2.53 0.38", "O 0.98 1.01 1.24", "H 0.51 2.86 3.08", "H 2.22 2.42 3.12", "H 1.73 4.01 2.51", "H 0.55 2.90 0.61", "H 3.49 2.10 0.93", "H 2.59 2.00 -0.58", "H 2.87 3.59 0.20", "C -1.77 0.37 3.38", "H -2.35 1.10 3.96", "H -1.97 -0.63 3.77", "H -0.71 0.59 3.49", "H -1.95 1.45 1.53", "H -3.85 -0.88 2.07", "H -3.82 0.10 0.59", "H -4.27 0.84 2.15", "C 1.82 -2.30 0.92", "C 3.79 -0.86 0.34", "H 2.46 -3.05 1.39", "H 0.92 -2.79 0.54", "H 1.52 -1.59 1.70", "H 2.90 -2.35 -0.92", "H 4.49 -1.57 0.80", "H 4.31 -0.33 -0.46", "H 3.48 -0.14 1.09", "H -1.57 -1.87 -0.48", "Zn -0.89 1.26 -2.91", "H 0.76 4.25 -0.73", "Zn -0.89 -1.88 -2.89", "O 0.12 -0.32 -3.57", "O 0.09 2.79 -3.67", "O 2.97 4.63 -3.40", "O 2.86 1.36 -3.29", "O 2.89 -2.04 -3.36", "H 6.28 1.38 -0.65", "O 0.87 4.46 -1.67", "H 6.28 -1.91 -0.67", "H 0.79 -4.90 -0.70", "Zn 1.88 -3.70 -2.91", "O 6.36 1.34 -1.61", "Zn 4.82 -1.97 -2.97", "O 6.40 -1.94 -1.63", "Zn -0.73 4.43 -2.98", "Zn 4.79 1.35 -2.94", "Zn 2.91 4.55 -5.39", "Zn 1.78 6.17 -2.75", "O 0.89 -5.05 -1.64", "Zn 2.88 -1.96 -5.38", "Zn 2.88 1.30 -5.34"]}, "run_times": ["the ground state of a slab in VASP, in PBEsol and then r²SCAN and then HSE06, with its answer to a field (147 atoms): 3,577 s on 16 vCPUs (AMD EPYC).", "a core hole of a slab in VASP, in PBEsol and then r²SCAN and then HSE06, 10 runs (147 atoms): 1,355 to 2,718 s each on 16 vCPUs (AMD EPYC, Intel Xeon)."]}